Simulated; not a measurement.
{"formula": "CuGeO3", "space_group": "Pmma", "property": "core-level shift in X-ray photoemission", "of": {"line": "Cu 2p", "reference": "copper, in space group 225"}, "method": {"name": "r²SCAN without spin–orbit coupling, with a core electron lifted to the lowest empty level on one atom in a supercell of 80 atoms, and the valence electrons relaxed (ΔSCF). Our own script subtracts the reference crystal's result", "program": "VASP 6.6.1, with our DFT code and pydefect 0.10.1 for a charged supercell's images", "known_error": "Our only tests on magnets were ten lines of Fe, Co, Ni, NiO, Co₃Sn₂S₂, CuBi₂O₄ and VN (to which r²SCAN gives moments), of which divalent Cu's lay 1.9 eV below the measured one with the electron lifted as here, and the others from 0.7 below to 0.4 above, while in ionic oxides without moments most lines were about 1 eV too high."}, "notes": ["Counted from the valence band's top, as the known error's measurements of such crystals are too, a shift tells as much of that top as of the atom's charge. Counted from the Fermi level, as most spectra are, the line would lie higher by up to that top's real distance from the conduction band. The top is r²SCAN's, whose error differs between kinds of state, so a small shift between two crystals with unlike tops may be the functional's.", "A positive shift is a higher binding energy than the reference's. The initial-state part is from the level's depth in the ground state, and the screening part is positive where the hole is screened less well than in the reference. Satellites, vibrations and surfaces are left out.", "The reference was calculated at its measured structure.", "The remaining notes are on the crystal's structure and ground state.", "Without a U, the gap in r²SCAN+rVV10 of a compound with moments on an open d shell can be several times too narrow.", "r²SCAN+rVV10 can choose the wrong magnetic order, or give one to a crystal that really has none."], "caution": "Some of these results are doubtful; see the notes after them.", "values": {"binding_energy_from_the_valence_band_top_eV": 930.86, "binding_energy_shift_eV": -1.84, "initial_state_part_eV": -0.83, "screening_part_eV": -1.01, "counted_from": "the valence band's top", "reference_counted_from": "the Fermi level"}, "structure": {"cell": {"a": 8.23, "b": 2.947, "c": 4.819}, "sites": [["Cu", "2a", 0, 0, 0], ["Ge", "2f", 0.25, 0.5, 0.4337], ["O", "2e", 0.25, 0, 0.6403], ["O", "4j", 0.0776, 0.5, 0.2222]], "relaxed_in": "r²SCAN+rVV10", "starting_structure": "a measured one from the Crystallography Open Database"}, "ground_state": {"method": "r²SCAN+rVV10", "program": "our DFT code", "energy_above_hull_meV_per_atom": 61, "magnetic_order": "antiferromagnetic"}, "notes_on_the_results": {"notes": ["Divalent Cu's line probably comes out about 2 eV too low, so even the shift's sign may be wrong.", "The spins were started in the crystal's antiferromagnetic order. The reference, copper, is calculated with no moments allowed, so any shift includes what the moments themselves do. The calculated moment on Cu, if it is real, would split the line into a multiplet. That is left out, since the level is averaged over both spins, so a spectrum's tallest peak may lie elsewhere. The hole changes its atom's valence moment from 0.7 to 0.0 μB. A real line then has satellites, and this is the energy of its best screened part.", "In r²SCAN, whose gaps are usually too narrow, the hole pulls an empty level down to the valence band, and electrons fall into it. That makes the energy less sure than usual. With the core electron taken out, the supercell's charge then spreads through that band, and a point charge's correction for its periodic images doesn't apply. So the energy is a neutral supercell's, in which the core electron stays, and which has no such correction. That stands for photoemission with the lowered level filled, since taking an electron from the valence band's top, far from the hole, costs nothing on this scale. If a real hole pulls such a level down too, its line has satellites, and this is the energy of its best screened part.", "The level's depth is from the crystal's own cell, and the screening part from two runs of the supercell with the same settings, with the hole and without. There the hole's atom is a species of its own, and the others may have softer PAW files. The neutral supercell was run beside a charged one, and is taken since its energy is lower than that one's with the correction. Its valence band's top is placed by a further run of the crystal's own cell, with the other atoms' PAW files.", "The remaining notes are on the crystal's structure and ground state.", "An estimate puts this formula's other structure higher. It rests on a stored DFT result in VASP's r²SCAN+rVV10, shifted by a fit to the scale of our DFT code's r²SCAN+rVV10. Only the shift depends on a structure that a learned potential relaxed."]}, "run_times": {"this_property": ["Our DFT code, PBEsol+U DFPT permittivity and Born charges with their ground state (20 atoms, 90 k-points, 144-point k-mesh for the field's response in a reduced basis, spin-polarised): 8.0 min on 16 vCPUs (Intel Xeon).", "pydefect, image-charge correction: 2 s on 4 vCPUs (AMD EPYC).", "Its runs, timed or not, include those on its reference."]}}